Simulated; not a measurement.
{"formula": "Sr2ZnBi2", "space_group": "Cmc2_1", "property": "electric field gradients and quadrupole couplings", "method": {"name": "r²SCAN+rVV10", "program": "dft", "known_error": "In our tests on 74 crystals, 83 quadrupole couplings of various elements lay typically 10% from the measured ones, and within 25% four times in five, though small ones can be far off."}, "notes": ["The gradients are for atoms at rest. Vzz is the tensor's principal value of largest size. A coupling is the size of eQVzz/h, for the isotope's tabulated quadrupole moment Q (Stone, IAEA, INDC(NDS)-0833, 2021, and for Bi arXiv:2503.19488). A site's number counts its element's sites in the structure's order. The gradients are calculated with harder PAW data than usual, which can change the gradients at elements other than Bi by about a tenth.", "Spin–orbit coupling is left out, which can move the gradients at and beside Bi. In our tests it moved some heavy elements' by next to nothing, and Bi's in Bi₂Se₃ by over half.", "The remaining notes are on the crystal's structure and ground state.", "Without spin–orbit coupling, the gap in r²SCAN+rVV10 of a compound of Pb, Bi or Po can be far wider than the real one, as it is in PbTe and Bi₂Te₃.", "With spin–orbit coupling a gap in r²SCAN+rVV10 is usually too narrow, so it needn't be nearer the real one than the gap without."], "caution": "Some of these results are doubtful; see the notes after them.", "values": {"sites": {"Sr1": {"Vzz_1e21_V_per_m2": 1.68, "asymmetry": 0.05, "isotope": "87Sr", "quadrupole_coupling_size_MHz": 12.4, "highest_NQR_line_MHz": 2.06}, "Sr2": {"Vzz_1e21_V_per_m2": 3.18, "asymmetry": 0.27, "isotope": "87Sr", "quadrupole_coupling_size_MHz": 23.4, "highest_NQR_line_MHz": 3.88}, "Zn": {"Vzz_1e21_V_per_m2": -1.59, "asymmetry": 0.96, "isotope": "67Zn", "quadrupole_coupling_size_MHz": 4.7, "highest_NQR_line_MHz": 1.25}, "Bi1": {"Vzz_1e21_V_per_m2": -38.9, "asymmetry": 0.64, "Vzz_axis": "at 85° to its shortest bond (to Zn)", "isotope": "209Bi", "quadrupole_coupling_size_MHz": 397, "highest_NQR_line_MHz": 63.9}, "Bi2": {"Vzz_1e21_V_per_m2": -44.7, "asymmetry": 0.8, "Vzz_axis": "along a", "isotope": "209Bi", "quadrupole_coupling_size_MHz": 456, "highest_NQR_line_MHz": 72.0}}}, "structure": {"cell": {"a": 4.759, "b": 17.788, "c": 7.866}, "sites": [["Sr", "4a", 0, 0.0222, 0], ["Sr", "4a", 0, 0.207, 0.3147], ["Zn", "4a", 0, 0.4122, 0.1533], ["Bi", "4a", 0, 0.1652, 0.7371], ["Bi", "4a", 0, 0.4312, 0.7837]], "relaxed_in": "r²SCAN+rVV10", "starting_structure": "a calculated one from the Open Quantum Materials Database"}, "ground_state": {"method": "r²SCAN+rVV10", "program": "dft", "energy_above_hull_meV_per_atom": 20, "magnetic_order": "none"}, "notes_on_the_results": {"notes": ["By Löwdin's projections, Bi1's p orbital along the axis of Vzz holds 1.45 electrons, and the two across it 1.35 each on average; Bi2's p orbital along the axis of Vzz holds 1.40 electrons, and the two across it 1.32 each on average. These counts move charge from anions to cations, so they compare only between sites with like neighbours, and to about 0.03 electron. In our tests an imbalance of under 0.2 electron followed the gradient poorly.", "Where the asymmetry is near 1, Vzz's sign and axis say little.", "The remaining notes are on the crystal's structure and ground state.", "The crystal lies 20 meV per atom above another structure of this formula, one built by analogy with a form of Ba₂ZnBi₂, in space group Ibam."]}, "run_times": {"this_property": ["r²SCAN+rVV10 single point with electric field gradients (10 atoms, 144 k-points, 800 eV cutoff): 1.8 min on 4 vCPUs (AMD EPYC).", "r²SCAN+rVV10 single point (10 atoms, 144 k-points): 56 s on 4 vCPUs (AMD EPYC).", "Together these used 11 vCPU-minutes."]}}